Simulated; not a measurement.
{"formula": "BiFeO3", "space_group": "P4mm", "property": "magnetic ground state among collinear orders", "method": {"name": "r²SCAN+U (U = 2.5 eV on Fe)", "program": "dft", "known_error": "On oxides and halides with a U in our tests, it told rightly whether a magnet has a net moment or is an antiferromagnet in 158 of 184, missed measured ordered moments by 0.3 μB on average, and gave an order to 10 of 11 that really have none."}, "notes": ["The moments are spins alone, and a site's is that within a sphere whose radius is about 0.4 of its atom's shortest bond.", "A label such as O1 counts that element's sites, in the structure's order.", "The values with spin–orbit coupling rest on a further run, with no atom moved and the spins started along c. All the others leave it out.", "In our tests on oxides, the gap in r²SCAN with a U missed measured ones by 0.5 eV on average, and was about as often too wide as too narrow.", "With spin–orbit coupling a gap in r²SCAN+U is usually too narrow, so it needn't be nearer the real one than the gap without."], "caution": "Some of these results are doubtful; see the notes after them.", "values": {"magnetic_order": "antiferromagnetic", "kind_of_order_is_decided_in_this_method": true, "net_moment_μB_per_formula_unit": 0.0, "site_moments_μB": {"Fe": [3.73, -3.73], "O1": [0.22, -0.22]}, "with_spin_orbit": {"sizes_of_spin_moments_μB": {"Fe": 3.73, "O": {"from": 0.0, "to": 0.22}}}, "without_it_on_the_same_k_points": {"sizes_of_spin_moments_μB": {"Fe": 3.73, "O": {"from": 0.0, "to": 0.22}}}, "list_of_orders": [{"order": "the ground state's order (spins opposed in all of the Fe–Fe pairs at 3.73 Å and none at 4.83 Å)", "energy_meV_per_magnetic_atom": -130}, {"order": "spins opposed in all of the Fe–Fe pairs at 3.73 Å and half at 4.83 Å", "energy_meV_per_magnetic_atom": -126}, {"order": "spins opposed in all of the Fe–Fe pairs at 3.73 Å and all at 4.83 Å", "energy_meV_per_magnetic_atom": -122}, {"order": "spins opposed in half of the Fe–Fe pairs at 3.73 Å and all at 4.83 Å", "energy_meV_per_magnetic_atom": -77}, {"order": "parallel spins", "energy_meV_per_magnetic_atom": 0}]}, "measured": ["Measured on BiFeO3 (perovskite): saturation moment per atom 0.01 μB (in a saturating field, 5 K, weak ferromagnetism of canted antiferromagnet, epitaxial film, SQUID magnetometry)."], "structure": {"cell": {"a": 3.721, "c": 4.788}, "sites": [["Bi", "1a", 0, 0, 0], ["Fe", "1b", 0.5, 0.5, 0.4299], ["O", "1b", 0.5, 0.5, 0.8123], ["O", "2c", 0.5, 0, 0.2826]], "relaxed_in": "r²SCAN+U (U = 2.5 eV on Fe)", "starting_structure": "a calculated one from the Open Quantum Materials Database"}, "ground_state": {"method": "r²SCAN+U", "program": "dft", "energy_above_hull_meV_per_atom": 19}, "notes_on_the_results": {"notes": ["By their coarse meshes of k-points, the list's energies can be several meV off.", "Another structure of this formula, a measured one (COD 2102909) in space group R3c, lies 15 meV per atom below the crystal.", "Spins are opposed in all of the Fe–Fe pairs at 3.72 Å and in none at 4.79 Å. The spins form alternating (110) layers, 2.6 Å apart.", "This is the lowest state found from eight collinear starts. The list's distances and energies, per Fe, are from rougher runs with fewer k-points, on the structure relaxed from parallel spins. With the two compared states relaxed and with the full k-points, this state lies 139 meV per Fe below parallel spins. The list leaves out further states, from −75 up."]}}